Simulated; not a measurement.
{"formula": "MnP4", "space_group": "Cc", "property": "vacancy", "of": {"defect": "Mn vacancy", "charge": 0}, "method": {"name": "r²SCAN supercell, relaxed in a fixed cell", "program": "dft", "known_error": "In 25 pure metals the vacancy's energy was 0.3 eV from the measured one on average and up to 1.1 eV off, and five vacancies other than O's in compounds with a gap were 0.2 to 1.1 eV too low; no alloy or metallic compound was checked, and of magnetic compounds only two oxides, whose O vacancies were 0.3 and 0.9 eV too high."}, "notes": ["Only the neutral defect was calculated, though in a crystal with a gap a charged one may cost less.", "An element's sites are numbered in the order in which the structure lists them."], "structure": {"cell": {"a": 5.096, "b": 10.503, "c": 10.859, "beta": 93.82}, "sites": [["Mn", "4a", 0, 0.1, 0], ["Mn", "4a", 0.2184, 0.2278, 0.2217], ["P", "4a", 0.0186, 0.1156, 0.7875], ["P", "4a", 0.0303, 0.4183, 0.7624], ["P", "4a", 0.1873, 0.4498, 0.9573], ["P", "4a", 0.1951, 0.2467, 0.4405], ["P", "4a", 0.2885, 0.0555, 0.5215], ["P", "4a", 0.3033, 0.2533, 0.021], ["P", "4a", 0.4135, 0.1199, 0.7113], ["P", "4a", 0.425, 0.4276, 0.6966]], "relaxed_in": "r²SCAN", "starting_structure": "a calculated one from the Materials Project"}, "values": {"formation_energy_with_its_atom_put_in_its_element_eV": null, "element_as": null, "change_of_net_moment_muB": null}, "ground_state": {"method": "r²SCAN", "program": "dft", "energy_above_hull_meV_per_atom": 0, "magnetic_order": "none"}, "notes_on_the_results": {"notes": ["Its energy isn't settled. It changes the moments of atoms over 5.0 Å away by up to 0.4 μB, so either its own holes or electrons have settled far from it, or the whole supercell has turned magnetic. In a supercell of 80 atoms that repeats every 10.2 Å, the calculation gave 3.29 eV for the vacancy on Mn2, against antiferromagnetic δ-Mn (space group Im-3m, lower in r²SCAN than its usual form). The cell's net moment changed by 1.00 μB. A lone vacancy's energy in this crystal may be very different, so nothing here counts as a value. A learned potential (PET-OMat) gave DFT its first guess. 16 further starting structures for DFT had a new bond between two of the vacancy's anions, or one anion moved into the empty site. Those gave no clearly lower form.", "The remaining notes are on the crystal's structure and ground state.", "At its size, the gap in r²SCAN is typically 20 to 40% too narrow, by our tests, and can be under half the real one."]}, "run_times": {"this_property": ["The learned potential PET-OMat, relaxations of a supercell with a vacancy (79 atoms, 2 defect positions): 47 s on 16 vCPUs (Intel Xeon).", "r²SCAN relaxation in a fixed cell, 37 runs (12 k-points): from 33 s (79 atoms, 7 steps) to 6.5 min (79 atoms, spin-polarised, 12 steps) on 16 vCPUs (AMD EPYC), summing to 73 min.", "r²SCAN single point, 27 runs: from 20 s (20 atoms, 144 k-points) to 4.2 min (79 atoms, 36 k-points, spin-polarised) on 16 vCPUs (AMD EPYC), summing to 42 min.", "r²SCAN single point (20 atoms, 48 k-points): 19 s on 4 vCPUs (AMD EPYC).", "Together these used 31 vCPU-hours.", "Its runs, timed or not, include those on the perfect crystal, but not any shared ones behind its element's energy."]}}